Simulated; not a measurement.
{"formula": "Sr2SbAs2", "space_group": "P4/mbm", "property": "orbital make-up of the electronic states", "method": {"name": "r²SCAN+rVV10, with Löwdin's projections of the states", "program": "our DFT code", "known_error": "In our tests on 61 crystals, our DFT code and VASP agreed within 0.05 eV on a centre and 1 point on a share nine times in ten, but another choice of orbitals often changes a share by 10 to 60% of itself, and typically moves a centre by 0.1 eV, or by 0.3 for an early metal's d and 0.7 for a metal's p."}, "notes": ["Our DFT code projects the states on free atoms' orbitals, made orthogonal by Löwdin's method, and our own script averages over energy, so counts and shares are approximate.", "A shell's centre is the mean energy of the middle 80% of its filled states, over all its element's atoms, and its marks are the means around their 10% and 90% points. Its count includes its share of the bonds, so a formally empty shell has one too.", "Energies are from the Fermi level, and states are counted down to −17 eV. A shell may have gaps between its marks, so its centre is a mean and needn't be a level. Weight in a distant band can pull a mark far out, and the centre too.", "Densities of states are of both spins, and are converged to about 5%, except beside narrow peaks and in dips. Those at the Fermi level are averaged over about 0.1 eV, so beside a steep edge they take in its tail.", "The rest of the states lies in shells that aren't named, such as most elements' outer s, or in no orbital, as between the atoms. Most metals' empty p shells aren't projected on, so their neighbours' counts and shares take in part of that weight.", "The empty d shell of Sr is projected on for the shares, and not for the counts.", "The d shell of Sr is wide enough to take in part of the neighbours' states, so its weight at the Fermi level can be too high.", "These states are calculated without spin–orbit coupling, which would split Sb 5p."], "structure": {"cell": {"a": 7.994, "c": 4.309}, "sites": [["Sr", "4g", 0.1518, 0.6518, 0], ["Sb", "2b", 0, 0, 0.5], ["As", "4h", 0.3423, 0.8423, 0.5]], "relaxed_in": "r²SCAN+rVV10", "starting_structure": "a calculated one from the Alexandria database"}, "values": {"filled_shells": {"Sb 5s": {"electrons_per_atom": 1.8, "centre_eV": -8.85, "lower_mark_eV": -11.0, "upper_mark_eV": -4.0}, "Sb 5p": {"electrons_per_atom": 3.3, "centre_eV": -2.58, "lower_mark_eV": null, "upper_mark_eV": -0.8}, "As 4s": {"electrons_per_atom": 1.8, "centre_eV": -9.96, "lower_mark_eV": -11.0, "upper_mark_eV": -6.8}, "As 4p": {"electrons_per_atom": 4.3, "centre_eV": -1.8, "lower_mark_eV": -3.9, "upper_mark_eV": -0.3}}, "states_at_the_fermi_level_per_eV_per_atom": 0.56, "mean_states_per_eV_per_atom_in_ranges_from_the_fermi_level": {"−1.5 to 0 eV": 0.7, "−0.3 to 0 eV": 0.89, "0 to 0.3 eV": 0.3, "0 to 1.5 eV": 0.26}, "shares_at_the_fermi_level_percent": {"As 4p": 64, "Sr 4d": 18, "Sb 5p": 9, "Sb 5s": 5, "As 4s": 1, "the rest": 3}, "states_at_the_fermi_level_per_eV_per_atom_of_its_element": {"Sr 4d": 0.26, "Sb 5s": 0.14, "Sb 5p": 0.27, "As 4s": 0.008, "As 4p": 0.91}}, "ground_state": {"method": "r²SCAN+rVV10", "program": "our DFT code", "energy_above_hull_meV_per_atom": 107, "magnetic_order": "none"}, "notes_on_the_results": {"notes": ["Part of Sb 5p lies far down, among the s bands, which pull its lower mark down to −5.9 eV, so that isn't given as a value.", "Within 1.5 eV of the Fermi level the density of states, per eV and atom and averaged over about 0.1 eV, is highest (0.95) at −1.35 eV. Within 1.5 eV of the Fermi level it is lowest (0.15) at +0.55 eV."]}, "run_times": {"this_property": ["Our DFT code, r²SCAN+rVV10 single point with density of states, 2 runs (10 atoms, 200 k-points, 1,215-point k-mesh for the density of states): 21 to 46 s each on 16 vCPUs.", "Of these, the runs added for the analysis of the shells (methods run: r²SCAN+rVV10) used 12 vCPU-minutes.", "Of these, the runs added for the analysis of the Fermi level (methods run: r²SCAN+rVV10) used 5.6 vCPU-minutes.", "A calculation may also rest on runs that weren't added for it."]}}